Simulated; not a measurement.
{"formula": "Ca2ZnAl", "space_group": "P4/mmm", "property": "orbital make-up of the electronic states", "method": {"name": "r²SCAN, with Löwdin's projections of the states", "program": "our DFT code", "known_error": "In our tests on 61 crystals, our DFT code and VASP agreed within 0.05 eV on a centre and 1 point on a share nine times in ten, but another choice of orbitals often changes a share by 10 to 60% of itself, and typically moves a centre by 0.1 eV, or by 0.3 for an early metal's d and 0.7 for a metal's p."}, "notes": ["Our DFT code projects the states on free atoms' orbitals, made orthogonal by Löwdin's method, and our own script averages over energy, so counts and shares are approximate.", "A shell's centre is the mean energy of the middle 80% of its filled states, over all its element's atoms, and its marks are the means around their 10% and 90% points. Its count includes its share of the bonds, so a formally empty shell has one too.", "In our tests against measurement (in arXiv:1505.05245 and arXiv:2007.11150), r²SCAN put the d states of Zn and Cd 1.6 to 3.2 eV too high.", "Energies are from the Fermi level, and states are counted down to −17 eV. A shell may have gaps between its marks, so its centre is a mean and needn't be a level. Weight in a distant band can pull a mark far out, and the centre too.", "Densities of states are of both spins, and are converged to about 5%, except beside narrow peaks and in dips. Those at the Fermi level are averaged over about 0.1 eV, so beside a steep edge they take in its tail.", "The rest of the states lies in shells that aren't named, such as most elements' outer s, or in no orbital, as between the atoms. Most metals' empty p shells aren't projected on, so their neighbours' counts and shares take in part of that weight.", "The empty d shell of Ca is projected on for the shares, and not for the counts.", "The d shell of Ca is wide enough to take in part of the neighbours' states, so its weight at the Fermi level can be too high."], "values": {"filled_shells": {"Zn 3d": {"electrons_per_atom": 10.0, "centre_eV": -7.16, "lower_mark_eV": -7.2, "upper_mark_eV": -7.1}, "Al 3p": {"electrons_per_atom": 2.9, "centre_eV": -1.36, "lower_mark_eV": -3.9, "upper_mark_eV": -0.3}}, "states_at_the_fermi_level_per_eV_per_atom": 0.53, "mean_states_per_eV_per_atom_in_ranges_from_the_fermi_level": {"−1.5 to 0 eV": 0.64, "−0.3 to 0 eV": 0.59, "0 to 0.3 eV": 0.47, "0 to 1.5 eV": 0.43}, "shares_at_the_fermi_level_percent": {"Ca 3d": 44, "Al 3p": 33, "the rest": 23}, "states_at_the_fermi_level_per_eV_per_atom_of_its_element": {"Ca 3d": 0.47, "Zn 3d": 0.006, "Al 3p": 0.71}}, "structure": {"cell": {"a": 3.626, "c": 7.612}, "sites": [["Ca", "2g", 0, 0, 0.2406], ["Zn", "1c", 0.5, 0.5, 0], ["Al", "1d", 0.5, 0.5, 0.5]], "relaxed_in": "r²SCAN", "starting_structure": "a calculated one from the Alexandria database"}, "ground_state": {"method": "r²SCAN", "program": "our DFT code", "energy_above_hull_meV_per_atom": 65, "magnetic_order": "none"}, "notes_on_the_results": {"notes": ["Within 1.5 eV of the Fermi level the density of states, per eV and atom and averaged over about 0.1 eV, is highest (0.81) at −0.90 eV. It stays above half of that from −1.48 to +1.18 eV. Within 1.5 eV of the Fermi level it is lowest (0.39) at the lower end of that range.", "The remaining notes are on the crystal's structure and ground state.", "Another structure of this formula, one from Alexandria in space group Amm2, lies 22 meV per atom below the crystal."]}, "run_times": {"this_property": ["Our DFT code, r²SCAN single point with density of states, 2 runs (4 atoms, 500 k-points, 2,916-point k-mesh for the density of states): 11 to 26 s each on 4 vCPUs.", "Of these, the runs added for the analysis of the shells (methods run: r²SCAN) used 44 vCPU-seconds.", "Of these, the runs added for the analysis of the Fermi level (methods run: r²SCAN) used 1.7 vCPU-minutes.", "A calculation may also rest on runs that weren't added for it."]}}